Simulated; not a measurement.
{"formula": "Li2MgGeCl6", "space_group": "R3", "property": "spin–orbit splittings at the band edges", "method": {"name": "r²SCAN with spin–orbit coupling", "program": "dft", "known_error": "In our tests on 11 semiconductors with no atom heavier than tellurium, r²SCAN's split-off energies were typically 5% under the measured ones (in Carrier and Wei, arXiv:cond-mat/0403409), while its gaps are usually too narrow, and its spin splittings have had only one test against measurement (Sakano et al., arXiv:1205.3005)."}, "notes": ["The bands, and so the gap, were made self-consistent with spin–orbit coupling, with no atom moved.", "Coordinates of k are in the reciprocal axes of the conventional cell.", "The remaining notes are on the crystal's structure and ground state.", "The gap of a halide in r²SCAN is typically 25 to 35% too narrow, by our tests."], "structure": {"cell": {"a": 6.422, "c": 17.729}, "sites": [["Li", "3a", 0, 0, 0], ["Li", "3a", 0, 0, 0.4932], ["Mg", "3a", 0, 0, 0.6889], ["Ge", "3a", 0, 0, 0.1926], ["Cl", "9b", 0.0128, 0.7001, 0.5976], ["Cl", "9b", 0.0117, 0.3401, 0.7596]], "relaxed_in": "r²SCAN", "starting_structure": "a calculated one from the Alexandria database"}, "values": {"r²SCAN_gap_without_the_coupling_eV": 4.28, "r²SCAN_gap_with_the_coupling_eV": 4.26, "valence_top_at": "near k = (0.25, −0.21, 1.21)", "conduction_bottom_at": "near k = (0.52, −0.06, 0.46)", "valence_spin_splitting_meV": 5, "conduction_spin_splitting_meV": 9, "conduction_spin_splitting_coefficient_α_eV_Å": 0.08}, "ground_state": {"method": "r²SCAN", "program": "dft", "energy_above_hull_meV_per_atom": 53, "magnetic_order": "none"}, "notes_on_the_results": {"notes": ["Without the coupling, neither edge is a threefold level that lies clear of the other bands, so no split-off energy is given.", "Spins at the valence edge: the band's two branches lie 5.0 meV apart. The edge is a valley away from the k-points at which time reversal makes them meet, so it has no linear coefficient.", "Spins at the conduction edge: the band's two branches lie 9.5 meV apart. The edge lies 0.064 Å⁻¹ from the zone-boundary point k = (0.5, 0, 0.5), where time reversal makes them meet, and 2.1 meV lower than the band there. Near that point they part by 2αk, with a linear coefficient α of 0.08 eV Å roughly along [1 3 0], under 0.05 along [2 −2 −3], and next to nothing at right angles to both. The spins mix Rashba's pattern with Dresselhaus's. Their component along any one axis makes up at most 89% of their squared length, with each direction of k weighted by its splitting squared. Rashba's pattern makes up 27% of the spins' squared length, with the same weights."]}, "run_times": {"this_property": ["r²SCAN+SOC single point with band energies (10 atoms, 4×4×4 k-mesh, with a search for the band edges over many further k-points): 15 s on 16 vCPUs (Intel Xeon)."]}}